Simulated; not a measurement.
{"formula": "Co2N", "space_group": "Pnnm", "property": "surface energy and work function", "of": {"face": "(1 0 1)", "terminations": ["Co, with N at 0.62 Å beneath it as cut", "Co, with N at 0.59 Å beneath it as cut"]}, "method": {"name": "r²SCAN on a slab", "program": "dft", "known_error": "In our r²SCAN tests on four faces of Fe and Ni, work functions were 0.25 to 1.0 eV too low, and Fe's mean surface energy matched measurement; other magnets' are untested."}, "notes": ["The slab was started in the crystal's magnetic order, and no other was tried at the face.", "The surface stress is rough: in our test on one face of a metal, it went from 0.8 to 1.9 N/m with the mesh and the thickness.", "The moments are sizes, for each element's outermost atoms, however deep those lie. Each is within a sphere whose radius is about 0.4 of its atom's shortest bond, so a change in that bond at the face changes the value by that alone.", "The cut breaks 59.7 Co–Co (2.60 to 2.80 Å) and 17.1 Co–N (1.90 to 1.92 Å) bonds per nm², for the two new faces together.", "The slab's two sides differ, so its energy and stress are their means, and any pair of numbers is in the order of the terminations.", "The slab is bare and stoichiometric. A learned potential (PET-OMat) chose its cut and starting positions, from which r²SCAN relaxed it. A reconstruction may have been missed, and no other thickness was tried.", "The remaining notes are on the crystal's structure and ground state.", "r²SCAN can give a metal moments that are too large, or that the real one lacks, and can choose the wrong order.", "r²SCAN puts the magnetic metals Cr, Fe and Co too low in energy beside many of their compounds, so this crystal's energy above the hull may be too high."], "caution": "The crystal's structure or ground state is in some doubt; see the notes after the results.", "structure": {"cell": {"a": 4.297, "b": 4.576, "c": 2.796}, "sites": [["Co", "4g", 0.2603, 0.3274, 0], ["N", "2a", 0, 0, 0]], "relaxed_in": "r²SCAN", "starting_structure": "a measured one from the Crystallography Open Database", "slab": {"atoms": 60, "thickness_A": 11.7, "surface_cell": {"a": 5.13, "b": 9.15, "gamma": 90.0}}}, "values": {"mean_surface_energy_J_per_m2": 1.14, "work_function_eV": [4.05, 4.18], "mean_tensile_surface_stress_averaged_over_directions_N_per_m": 0.2, "outer_atoms_move_out_from_slab_middle_A": [{"Co": -0.19}, {"Co": -0.27}], "moment_within_spheres_of_topmost_atoms_μB": [{"Co": 1.54}, {"Co": 1.59}], "their_moment_within_spheres_in_the_crystal_μB": [{"Co": 1.1}, {"Co": 1.1}]}, "ground_state": {"method": "r²SCAN", "program": "dft", "energy_above_hull_meV_per_atom": 197, "magnetic_order": "antiferromagnetic"}, "notes_on_the_results": {"notes": ["The remaining notes are on the crystal's structure and ground state.", "In its magnetic order, a distortion shifts atoms by up to 0.01 Å, which is averaged out in the structure that is given."]}, "run_times": {"this_property": ["The learned potential PET-OMat, first guess at the structure, which DFT may not use (12 atoms): 13 s on 4 vCPUs (AMD EPYC).", "The learned potential PET-OMat, screening and relaxations of candidate slabs, 3 runs (at most 96 atoms): from 44 s (1 face) to 5.3 min (14 faces) on 16 vCPUs, summing to 6.9 min.", "r²SCAN relaxation in a fixed cell, 2 runs (spin-polarised, cell with vacuum): 43 min (36 atoms, 64 k-points, 9 steps) and 2.5 h (60 atoms, 32 k-points, 7 steps) on 16 vCPUs (Intel Xeon).", "r²SCAN relaxation in a fixed cell (36 atoms, 49 k-points, spin-polarised, cell with vacuum, 10 steps): 37 min on 32 vCPUs (AMD EPYC).", "r²SCAN single point, 6 runs (spin-polarised): from 72 s (12 atoms, 1,936 k-points) to 43 min (60 atoms, 66 k-points, cell with vacuum) on 16 vCPUs, summing to 72 min.", "r²SCAN relaxation in a fixed cell, with its SCF unconverged (36 atoms, 49 k-points, spin-polarised, cell with vacuum): 7.0 min on 16 vCPUs (AMD EPYC).", "Together these used 95 vCPU-hours.", "These runs were for 3 cuts of its faces together."]}}